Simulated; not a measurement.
{"series": "Ions by the loss of CO from Ni(CO)ₙ, in the gas", "what_changes": "the number of CO ligands, n", "about": "These values are gathered from the members' own records, and the series may have further members that aren't given here. A pair of members is compared in the methods that have both. The methods disagree on it if two put it in opposite orders, each by more than any stated margin, and it's otherwise too close to tell if one is within that margin. Signs are counted likewise. A percentage is null where the mean size is within the margin. Agreement between methods doesn't show that they're right.", "quantities": [{"quantity": "the threshold at 0 K of dissociative ionisation, in eV", "methods_and_checks": ["A threshold is the least energy that an electron has to bring for the parts at rest, with no barrier or resonance calculated, and a negative one means that the step gives out energy. Single points in PySCF, in a triple-zeta basis with diffuse functions (quadruple zeta for CCSD(T)), on ωB97X-D3(BJ) structures, with a shared spin–orbit shift and, unless the value is vertical, zero-point energy. A member may never have been made. Each ion has the lowest form that any start reached. Other isomers weren't searched for, and may lie lower. The check that follows covers only the members that are marked as within it. On 16 measured thresholds of dissociative ionisation (of halomethanes, three hydrides and three carbonyls), ωB97M-V is off by a mean of 0.25 eV (2.1%), which passes the limit of 3% that was set beforehand, as do its trends."], "members": [{"member": "e⁻ + Ni(CO) → Ni⁺ + CO + 2 e⁻", "note": "ωB97M-V is 0.81 eV from CCSD(T) for this value, so the main value is unsure. CCSD(T) is unsure, since its triples move it by 1.34 eV for this value.", "ωB97M-V": 8.79, "PBE0-D3(BJ)": 9.22, "r²SCAN-D4": 10.31, "B2GP-PLYP-D3(BJ)": 10.46, "CCSD(T)": 9.6}, {"member": "e⁻ + Ni(CO)2 → Ni(CO)⁺ + CO + 2 e⁻", "note": "ωB97M-V is 0.83 eV from CCSD(T) for this value, so the main value is unsure. CCSD(T) is unsure, since its triples move it by 1.38 eV for this value.", "ωB97M-V": 8.81, "PBE0-D3(BJ)": 9.27, "r²SCAN-D4": 10.33, "B2GP-PLYP-D3(BJ)": 10.74, "CCSD(T)": 9.64}, {"member": "e⁻ + Ni(CO)3 → Ni(CO)2⁺ + CO + 2 e⁻", "note": "ωB97M-V is 0.81 eV from CCSD(T) for this value, so the main value is unsure. CCSD(T) is unsure, since its triples move it by 1.41 eV for this value. Its own record has more doubts.", "ωB97M-V": 8.5, "PBE0-D3(BJ)": 8.96, "r²SCAN-D4": 10.02, "B2GP-PLYP-D3(BJ)": 10.71, "CCSD(T)": 9.31}, {"member": "e⁻ + Ni(CO)4 → Ni(CO)3⁺ + CO + 2 e⁻", "note": "ωB97M-V is 0.96 eV from CCSD(T) for this value, so the main value is unsure. CCSD(T) is unsure, since its triples move it by 1.55 eV for this value. Its own record has more doubts.", "ωB97M-V": 8.54, "PBE0-D3(BJ)": 8.99, "r²SCAN-D4": 10.04, "B2GP-PLYP-D3(BJ)": 11.23, "CCSD(T)": 9.5}], "agreement": {"margin": 0.05, "all methods": {"on_each_member's_sign": {"agree": 4, "disagree": 0}, "on_each_pair's_order": {"agree": 0, "disagree": 3, "too_close_to_tell": 3}}, "PBE0-D3(BJ) against ωB97M-V": {"on_each_member's_sign": {"agree": 4, "disagree": 0}, "on_each_pair's_order": {"agree": 4, "disagree": 0, "too_close_to_tell": 2}, "mean_difference": 0.45, "mean_absolute_difference_as_percent_of_the_mean_size": 5.2, "mean_absolute_difference_in_changes_between_members_as_percent_of_their_mean_size": 8.5}, "r²SCAN-D4 against ωB97M-V": {"on_each_member's_sign": {"agree": 4, "disagree": 0}, "on_each_pair's_order": {"agree": 4, "disagree": 0, "too_close_to_tell": 2}, "mean_difference": 1.52, "mean_absolute_difference_as_percent_of_the_mean_size": 17.5, "mean_absolute_difference_in_changes_between_members_as_percent_of_their_mean_size": 5.1}, "B2GP-PLYP-D3(BJ) against ωB97M-V": {"on_each_member's_sign": {"agree": 4, "disagree": 0}, "on_each_pair's_order": {"agree": 0, "disagree": 3, "too_close_to_tell": 3}, "mean_difference": 2.13, "mean_absolute_difference_as_percent_of_the_mean_size": 24.5, "mean_absolute_difference_in_changes_between_members_as_percent_of_their_mean_size": 283.1}, "CCSD(T) against ωB97M-V": {"on_each_member's_sign": {"agree": 4, "disagree": 0}, "on_each_pair's_order": {"agree": 4, "disagree": 0, "too_close_to_tell": 2}, "mean_difference": 0.853, "mean_absolute_difference_as_percent_of_the_mean_size": 9.8, "mean_absolute_difference_in_changes_between_members_as_percent_of_their_mean_size": 39.8}}}, {"quantity": "the threshold at 0 K of dissociative attachment, with the electron on what remains, in eV", "methods_and_checks": ["A threshold is the least energy that an electron has to bring for the parts at rest, with no barrier or resonance calculated, and a negative one means that the step gives out energy. Single points in PySCF, in a triple-zeta basis with diffuse functions (quadruple zeta for CCSD(T)), on ωB97X-D3(BJ) structures, with a shared spin–orbit shift and, unless the value is vertical, zero-point energy. A member may never have been made. Each ion has the lowest form that any start reached. Other isomers weren't searched for, and may lie lower. Thresholds of attachment aren't checked against measurements."], "members": [{"member": "e⁻ + Ni(CO) → Ni⁻ + CO", "note": "ωB97M-V is 0.60 eV from CCSD(T) for this value, so the main value is unsure. CCSD(T) is unsure, since its triples move it by 0.89 eV for this value. Its own record has more doubts.", "ωB97M-V": 0.23, "PBE0-D3(BJ)": 0.39, "r²SCAN-D4": 1.05, "B2GP-PLYP-D3(BJ)": 1.81, "CCSD(T)": 0.83}, {"member": "e⁻ + Ni(CO)2 → Ni(CO)⁻ + CO", "ωB97M-V": 1.32, "PBE0-D3(BJ)": 1.33, "r²SCAN-D4": 1.43, "B2GP-PLYP-D3(BJ)": 1.38, "CCSD(T)": 1.14}, {"member": "e⁻ + Ni(CO)3 → Ni(CO)2⁻ + CO", "note": "The double hybrid lies 2.09 eV outside the other functionals' range for this value. Either side may be wrong, as where one determinant describes a species badly. In the reference determinant of CCSD(T), Ni(CO)2⁻ is a mixture of spins (⟨S²⟩ is 1.10, against 0.75 for a pure doublet), which makes CCSD(T) and B2GP-PLYP-D3(BJ) less sure.", "ωB97M-V": 0.82, "PBE0-D3(BJ)": 0.78, "r²SCAN-D4": 0.93, "B2GP-PLYP-D3(BJ)": 3.02, "CCSD(T)": 1.06}, {"member": "e⁻ + Ni(CO)4 → Ni(CO)3⁻ + CO", "note": "The double hybrid lies 0.70 eV outside the other functionals' range for this value. Either side may be wrong, as where one determinant describes a species badly. In the reference determinant of B2GP-PLYP-D3(BJ), Ni(CO)3⁻ is a mixture of spins (⟨S²⟩ is 0.99, against 0.75 for a pure doublet), which makes B2GP-PLYP-D3(BJ) less sure.", "ωB97M-V": 0.09, "PBE0-D3(BJ)": -0.07, "r²SCAN-D4": -0.08, "B2GP-PLYP-D3(BJ)": 0.78, "CCSD(T)": 0.24}], "agreement": {"margin": 0.05, "all methods": {"on_each_member's_sign": {"agree": 3, "disagree": 1}, "on_each_pair's_order": {"agree": 3, "disagree": 3}}, "PBE0-D3(BJ) against ωB97M-V": {"on_each_member's_sign": {"agree": 3, "disagree": 1}, "on_each_pair's_order": {"agree": 6, "disagree": 0}, "mean_difference": -0.0075, "mean_absolute_difference_as_percent_of_the_mean_size": 15.0, "mean_absolute_difference_in_changes_between_members_as_percent_of_their_mean_size": 23.6}, "r²SCAN-D4 against ωB97M-V": {"on_each_member's_sign": {"agree": 3, "disagree": 1}, "on_each_pair's_order": {"agree": 5, "disagree": 1}, "mean_difference": 0.218, "mean_absolute_difference_as_percent_of_the_mean_size": 49.2, "mean_absolute_difference_in_changes_between_members_as_percent_of_their_mean_size": 69.4}, "B2GP-PLYP-D3(BJ) against ωB97M-V": {"on_each_member's_sign": {"agree": 4, "disagree": 0}, "on_each_pair's_order": {"agree": 4, "disagree": 2}, "mean_difference": 1.13, "mean_absolute_difference_as_percent_of_the_mean_size": 184.1, "mean_absolute_difference_in_changes_between_members_as_percent_of_their_mean_size": 170.8}, "CCSD(T) against ωB97M-V": {"on_each_member's_sign": {"agree": 4, "disagree": 0}, "on_each_pair's_order": {"agree": 6, "disagree": 0}, "mean_difference": 0.202, "mean_absolute_difference_as_percent_of_the_mean_size": 47.6, "mean_absolute_difference_in_changes_between_members_as_percent_of_their_mean_size": 56.8}}}]}